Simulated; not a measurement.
{"formula": "NaRaPO4", "space_group": "P3m1", "property": "relaxed structure and formation energy", "method": {"name": "r²SCAN", "program": "dft", "known_error": "On oxides and halides in our tests, it missed measured formation enthalpies by 0.07 eV per atom and volumes by 1% on average."}, "notes": ["A learned potential took the relaxation's first steps, and DFT finished it. No distortion of lower symmetry was looked for, except any that an order of spins or orbitals brings, so the crystal may be unstable against one.", "The values with spin–orbit coupling rest on a further run, with no atom moved. All the others leave it out.", "The hull is built from a list of measured and predicted phases of these elements, in the same method. Most of those were relaxed by a learned potential and then loosely by DFT, which in a few left the potential's cell as it was.", "A label such as Na1 counts that element's sites, in the structure's order.", "The formation energy is relative to bcc Na, bcc Ra, black P (measured enthalpies usually start from red P or else from white P, which lies higher) and O₂ molecules.", "Rough estimates, from structures that learned potentials relaxed, put some other structures of this formula higher, and DFT didn't calculate them.", "Nearly all the compounds of Ra from which the hull is built are copies of like elements' compounds, so a missing competing phase is likelier than usual.", "Radium has no stable isotope, so this crystal is radioactive.", "The gap in r²SCAN is typically 20 to 30% too narrow, by our tests."], "structure": {"cell": {"a": 5.685, "c": 7.455}, "sites": [["Na", "1a", 0, 0, 0], ["Na", "1b", "1/3", "2/3", 0.2005], ["Ra", "1a", 0, 0, 0.4802], ["Ra", "1c", "2/3", "1/3", 0.8371], ["P", "1b", "1/3", "2/3", 0.71], ["P", "1c", "2/3", "1/3", 0.2674], ["O", "1b", "1/3", "2/3", 0.5048], ["O", "1c", "2/3", "1/3", 0.4729], ["O", "3d", 0.1857, 0.8143, 0.7839], ["O", "3d", 0.8135, 0.1865, 0.1917]], "relaxed_in": "r²SCAN", "before_relaxation": {"source": "a guess, made by putting other elements into another crystal's structure, with its cell estimated from like compounds, by learned potentials and a fit to DFT's volumes", "space_group": "P3m1", "cell": {"a": 5.742, "c": 7.476}, "sites": [["Na", "1a", 0, 0, 0], ["Na", "1b", "1/3", "2/3", 0.1904], ["Ra", "1a", 0, 0, 0.4767], ["Ra", "1c", "2/3", "1/3", 0.8285], ["P", "1b", "1/3", "2/3", 0.7178], ["P", "1c", "2/3", "1/3", 0.2601], ["O", "1b", "1/3", "2/3", 0.5127], ["O", "1c", "2/3", "1/3", 0.4655], ["O", "3d", 0.1866, 0.8134, 0.7914], ["O", "3d", 0.8126, 0.1874, 0.1864]]}}, "values": {"formation_energy_eV_per_atom": -2.805, "energy_above_hull_meV_per_atom": 1, "cohesive_energy_eV_per_atom": 5.28, "band_gap_eV": 5.13, "gap_is_direct": true, "least_direct_gap_eV": 5.13, "density_g_per_cm3": 5.48, "volume_Å3_per_atom": 14.9, "magnetic_order": "none", "formation_energy_with_spin_orbit_eV_per_atom": -2.804, "band_gap_with_spin_orbit_eV": 5.14, "least_direct_gap_with_spin_orbit_eV": 5.14, "dimensions_of_bonding": 3, "is_polar": true, "nearest_neighbours_Å": {"P–O": 1.53, "Na–O": 2.27, "Ra–O": 2.71}, "neighbours": {"Na1": "6 O (3 at 2.33 and 3 at 2.44 Å) [NaO₆ octahedron, angles 81 to 96°]", "Na2": "7 O (1 at 2.27 and 6 at 2.85 Å)", "Ra1": "12 O (6 at 2.83 to 2.91 and 6 at 3.28 to 3.29 Å)", "Ra2": "10 O (1 at 2.71, 6 at 2.88 and 3 at 3.01 Å)", "P1 and P2": "4 O at 1.53 to 1.55 Å", "O1": "1 P at 1.53 Å, 1 Na at 2.27 Å and 3 Ra at 3.29 Å", "O2": "1 P at 1.53 Å and 4 Ra (1 at 2.71 and 3 at 3.28 Å)", "O3": "1 P at 1.55 Å, 1 Na at 2.44 Å and 3 Ra (2 at 2.88 and 1 at 2.91 Å)", "O4": "1 P at 1.55 Å, 3 Na (1 at 2.33 and 2 at 2.85 Å) and 2 Ra at 2.83 and 3.01 Å"}, "shortest_distances_of_other_pairs_Å": {"Ra–P": 3.21, "Na–Ra": 3.5, "Na–Na": 3.61}, "lowest_mixture_of_other_formulas": [{"formula": "Ra3(PO4)2", "space_group": "R-3m", "share_of_atoms": 0.619, "formation_energy_eV_per_atom": -3.074, "structure_is_by_analogy": true}, {"formula": "Na3PO4", "space_group": "P-42_1c", "share_of_atoms": 0.381, "formation_energy_eV_per_atom": -2.371, "structure_is_from": "the Materials Project"}], "energy_above_that_mixture_meV_per_atom": 1}, "notes_on_the_results": {"notes": ["Through its 6 O, Na1 shares faces with 5 Ra, edges with 3 Na, and corners with 6 P. Through its 7 O, Na2 shares faces with 3 Ra, edges with 3 Na, 3 Ra and 3 P, and corners with 6 Na and 1 P. Through its 12 O, Ra1 shares faces with 5 Na and 3 Ra, edges with 6 Ra and 6 P, and corners with 3 Ra. Through its 10 O, Ra2 shares faces with 3 Na, 3 Ra and 1 P, edges with 3 Na and 3 P, and corners with 9 Ra and 1 P. Through its 4 O, P1 shares edges with 6 Ra, and corners with 4 Na. Through its 4 O, P2 shares a face with 1 Ra, edges with 3 Na and 3 Ra, and corners with 3 Na and 1 Ra.", "The relaxed crystal is itself among the listed phases, one built by analogy with a form of NaBaPO₄.", "No moments survive from a start with parallel spins.", "The band gap is direct, at Γ."]}, "run_times": {"relaxation_and_ground_state": ["The learned potential PET-MAD, first guess at the structure, which DFT may not use (14 atoms): 11 s on 4 vCPUs (AMD EPYC).", "r²SCAN single point, 3 runs (14 atoms): from 11 s (36 k-points) to 51 s (48 k-points, spin-polarised) on 4 vCPUs (Intel Xeon), summing to 99 s.", "r²SCAN relaxation (14 atoms, 48 k-points, 9 steps): 95 s on 4 vCPUs (Intel Xeon).", "r²SCAN single point with band energies, 2 runs (14 atoms, 48 k-points): 18 s (bands at 7 k-points) and 33 s (bands at 38 k-points) on 4 vCPUs (Intel Xeon).", "r²SCAN+SOC single point with band energies (14 atoms, 36 k-points, bands at 8 k-points): 13 s on 16 vCPUs (AMD EPYC).", "Together these used 21 vCPU-minutes."]}}